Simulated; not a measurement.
{"fragment": "Ru(chd)(CO)2", "formula": "RuC8H8O2", "abbreviations": {"chd": "1,3-cyclohexadiene, C6H8"}, "face": "RuAl(100)", "about": "Part of a network of reactions for the thermal atomic layer deposition of RuAl on itself. The slab was cut from the crystal at rev-vdW-DF2's lattice (a = 2.993 Å), and is 8.8 Å thick, with its lowest 57% of atoms held and Al outermost. In rev-vdW-DF2 it had the lowest surface energy of 8 endings of 5 low-index faces that aren't polar, each in its smallest cell, at chemical potentials midway between those of the film's equilibria with its two neighbouring solids. In rev-vdW-DF2's tests of this slab with Cl, CO and an adatom, a finer k-mesh than the energies' moved an energy of adsorption by up to 0.02 eV (0.9%), a wider cell (where the site was the same) by 0.02 eV (0.9%), and more held layers by 0.02 eV (1.2%), where the percentages are of those energies' mean size.", "method": "Plane-wave PAW DFT. rev-vdW-DF2 made the structures and vibrations, from starts that learned potentials proposed, and r²SCAN+rVV10, optB88-vdW and RPBE are single points on those structures. optB88-vdW is close kin to rev-vdW-DF2, so their agreement shows little, and RPBE has no dispersion, so it binds large fragments too weakly. A star marks what is adsorbed. Each fragment is alone in its cell on a clean face, where a film that grows is crowded and rough. Energies are electronic, with no zero-point energy unless they say so. The slab is Al72Ru54, with its lowest 72 atoms held, in a cell of 1.61 nm² by 27.5 Å, with a dipole correction. Its k-mesh is 2×2 shifted for structures and 3×3 for energies, which are extrapolated from a Gaussian smearing of 0.2 eV. Each energy had a search for lower electronic states. rev-vdW-DF2's also tested for a magnet, and the other methods have spin only where it found one. Free molecules and solids were relaxed in rev-vdW-DF2 too, in cells and meshes of their own, and each method has one cutoff for them and the slab. Atoms count as bonded within 1.22 times the sum of their covalent radii plus 0.1 Å, and hollows of different stacking aren't told apart. Wavenumbers are with the slab held still, so by the reduced mass the stretch of a bond to one of its atoms is too low, by up to about half where that atom is much the lighter.", "search": "The learned potential PET-MAD relaxed 112 starts, which were made by docking it at random sites. It then tried 96 changes to the lowest. Another learned potential relaxed 144 more starts. DFT relaxed 4 of the proposed structures.", "known_errors": ["Against 9 binding energies of H, O and small molecules on Ru, Rh and Ir, derived from measurements, the mean absolute error was 0.33 eV (29% of the mean size) in rev-vdW-DF2, 0.49 (43%) in r²SCAN+rVV10, 0.33 (29%) in optB88-vdW and 0.29 (25%) in RPBE. In rev-vdW-DF2, all of them were too strong. RPBE's error is mostly that of NH₃ and two alkanes, which it binds too weakly or not at all. In rev-vdW-DF2, 7 differences between them of over 0.2 eV (0.61 on average) were 25% off, and 100% had the right sign. So rev-vdW-DF2 missed our pass mark (0.2 eV and 25%, with differences under 50% off and 85% right in sign). Trends between faces are barely tested. No measured case had a halogen, a precursor or a large ligand, or was on Mo or a compound.", "In all 26 whole reactions that were checked against tabulated enthalpies (of metal halides, carbonyls and RuO₄), all four methods put the way from the gaseous precursor to the film too far uphill, by a mean 1.6 to 1.9 eV a molecule (47% to 57% of the mean size). Their spread doesn't show this error, and how it's shared among the steps is unknown.", "A random 75 early fragments were searched again, about three times as hard and from another seed. In rev-vdW-DF2 that found a state over 0.1 eV lower (3% of a mean formation energy) in 6 of them, by at most 0.8 eV. The larger ones among them had had about 50 to 65 starts on PET-MAD, where later ones have 112."], "first_starts_that_became_something_else_on_PET-MAD": {"Ru(chd)(CO)* + CO*": 2, "Ru(CO)2* + chd*": 1, "Ru(cyclo[C(CH)CHCH2CH2CHCH])(CO)* + O*": 1, "Ru(cyclo[C(O)CHCH2CH2CHCHCH])(CO)*": 1}, "formation_energy_eV": {"reaction": "Ru(solid) + 8 CH4(g) + 2 H2O(g) → Ru(chd)(CO)2* + 14 H2(g)", "rev-vdW-DF2": 7.56, "r²SCAN+rVV10": 8.86, "optB88-vdW": 7.28, "RPBE": 9.74, "range": "2.46 eV, 29% of their mean size (1.58 eV without RPBE)", "signs": "agree"}, "in_rev-vdW-DF2": {"bonded": "Ru to 4 Al and 1 Ru; C to 1 Al", "bonds_to_the_slab_Å": {"Ru1–Al(s)": [2.64, 2.64, 2.69, 2.71], "Ru1–Ru(s)": [3.06], "C2–Al(s)": [2.52]}, "own_bonds_Å": {"Ru1–C2": 2.46, "C2–C4": 1.46, "C4–C6": 1.37, "C6–C8": 1.5, "C8–C11": 1.54, "Ru1–C14": 2.18, "C2–C14": 1.46, "C11–C14": 1.52, "Ru1–C16": 1.89, "C16–O17": 1.18, "Ru1–C18": 1.88, "C18–O19": 1.18}, "bader_charge_e": -2.02, "bader_charges_e": {"Ru1": -0.45, "C2": -0.3, "C4": -0.09, "C6": -0.21, "C8": 0.03, "C11": 0.05, "C14": -0.08, "C16": 0.65, "O17": -1.15, "C18": 0.65, "O19": -1.17}, "work_function_eV": {"clean": 3.39, "with_it": 3.8}, "d_band_centre_of_the_bonded_atoms_when_clean_eV": -1.23, "largest_move_of_a_slab_atom_Å": 0.14, "wavenumbers_cm-1": "44 60 68 79 92 96 115 120 125 152 162 224 251 320 336 407 434 483 494 510 519 533 547 567 682 711 821 830 877 895 911 949 975 1010 1049 1112 1122 1151 1201 1266 1300 1320 1342 1363 1396 1425 1523 1835 1860 2806 2893 2979 2991 3022 3035 3041 3063", "poses_and_their_eV_above_it_on_the_structures_mesh": [["Ru to 4 Al and 1 Ru; C to 1 Al", 0.0], ["Ru to 4 Al and 1 Ru; C to 1 Al (×2)", 0.14], ["Ru to 4 Al and 1 Ru; C to 1 Al", 0.19], ["Ru to 4 Al and 1 Ru; C to 1 Al", 0.25]], "structure_Å": "Ru1 0.00 0.00 1.77; C2 0.19 -2.30 2.61; H3 1.27 -2.47 2.63; C4 -0.60 -3.52 2.48; H5 -0.06 -4.45 2.30; C6 -1.96 -3.55 2.66; H7 -2.47 -4.51 2.78; C8 -2.63 -2.28 3.09; H9 -3.62 -2.48 3.54; H10 -2.81 -1.61 2.21; C11 -1.72 -1.51 4.06; H12 -2.20 -0.57 4.37; H13 -1.61 -2.12 4.98; C14 -0.33 -1.27 3.51; H15 0.38 -0.95 4.28; C16 1.61 0.64 2.54; O17 2.46 1.17 3.14; C18 -1.43 1.06 2.36; O19 -2.24 1.74 2.88; Ru(s) 0.07 -0.02 -1.30; Al(s) 0.07 -2.11 0.10; Al(s) 0.07 2.05 0.10; Al(s) -2.02 -0.03 0.07; Al(s) 2.13 -0.02 0.10"}, "run_times": ["a search for a fragment's poses with the learned potential PET-MAD (145 atoms): 1,188 s on 16 vCPUs (AMD EPYC).", "relaxations with a learned potential, and not DFT (145 atoms): 17 s on one shared H100.", "rev-vdW-DF2 relaxation of a slab, 5 runs (126 to 145 atoms): 84 to 642 s each on 16 vCPUs (AMD EPYC).", "rev-vdW-DF2 single point on a slab, with a search for lower electronic states, 3 runs (126 to 145 atoms): 52 to 442 s each on 16 vCPUs (AMD EPYC).", "r²SCAN+rVV10 single point on a slab, with a search for lower electronic states, 2 runs (126 to 145 atoms): 323 to 325 s each on 16 vCPUs (AMD EPYC).", "optB88-vdW single point on a slab, with a search for lower electronic states, 2 runs (126 to 145 atoms): 91 to 165 s each on 16 vCPUs (AMD EPYC).", "RPBE single point on a slab, with a search for lower electronic states, 2 runs (126 to 145 atoms): 63 to 125 s each on 16 vCPUs (AMD EPYC).", "rev-vdW-DF2 force constants of an adsorbate by finite differences in the DFT code, 4 runs (145 atoms): 986 to 1,359 s each on 16 vCPUs (AMD EPYC)."]}